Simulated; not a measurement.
{"formula": "Ba3Zn2In3", "space_group": "Cmcm", "property": "electric field gradients and quadrupole couplings", "method": {"name": "r²SCAN", "program": "dft", "known_error": "In our tests on 74 crystals, 83 quadrupole couplings of various elements lay typically 10% from the measured ones, and within 25% four times in five, though small ones can be far off."}, "notes": ["The gradients are for atoms at rest. Vzz is the tensor's principal value of largest size. A coupling is the size of eQVzz/h, for the isotope's tabulated quadrupole moment Q (Stone, IAEA, INDC(NDS)-0833, 2021). A site's number counts its element's sites in the structure's order.", "Spin–orbit coupling is left out, which can move the gradients at and beside In. In our tests it moved some heavy elements' by next to nothing, and Bi's in Bi₂Se₃ by over half."], "caution": "Some of these results are doubtful; see the notes after them.", "structure": {"cell": {"a": 5.128, "b": 11.85, "c": 16.9}, "sites": [["Ba", "4c", 0, 0.0943, 0.25], ["Ba", "8f", 0, 0.3974, 0.1058], ["Zn", "8f", 0, 0.3007, 0.5978], ["In", "4c", 0, 0.7929, 0.25], ["In", "8f", 0, 0.119, 0.0366]], "relaxed_in": "r²SCAN", "starting_structure": "a guess, made by putting other elements into a known structure and scaling its cell"}, "values": {"sites": {"Ba1": {"Vzz_1e21_V_per_m2": -2.86, "asymmetry": 1.0, "isotope": "137Ba", "quadrupole_coupling_size_MHz": 16.3, "highest_NQR_line_MHz": 9.42}, "Ba2": {"Vzz_1e21_V_per_m2": 7.15, "asymmetry": 0.18, "isotope": "137Ba", "quadrupole_coupling_size_MHz": 40.8, "highest_NQR_line_MHz": 20.5}, "Zn": {"Vzz_1e21_V_per_m2": 2.39, "asymmetry": 0.04, "isotope": "67Zn", "quadrupole_coupling_size_MHz": 7.04, "highest_NQR_line_MHz": 2.11}, "In1": {"Vzz_1e21_V_per_m2": -5.31, "asymmetry": 0.32, "Vzz_axis": "along c", "isotope": "115In", "quadrupole_coupling_size_MHz": 99.1, "highest_NQR_line_MHz": 16.4}, "In2": {"Vzz_1e21_V_per_m2": 3.69, "asymmetry": 0.25, "Vzz_axis": "at 80° to its shortest bond (to Zn)", "isotope": "115In", "quadrupole_coupling_size_MHz": 68.8, "highest_NQR_line_MHz": 11.4}}}, "ground_state": {"method": "r²SCAN", "program": "dft", "energy_above_hull_meV_per_atom": 57, "magnetic_order": "none"}, "notes_on_the_results": {"notes": ["By Löwdin's projections, In1's p orbital along the axis of Vzz holds 0.95 electrons, and the two across it 0.82 each on average; In2's p orbital along the axis of Vzz holds 0.77 electrons, and the two across it 0.84 each on average. These counts move charge from anions to cations, so they compare only between sites with like neighbours, and to about 0.03 electron. In our tests an imbalance of under 0.2 electron followed the gradient poorly.", "At Ba1, Ba2 and Zn, a coarser mesh of k-points may change the gradient by up to a quarter, or by 0.04 × 10²¹ V/m² where it is small.", "Where the asymmetry is near 1, Vzz's sign and axis say little.", "The remaining notes are on the crystal's structure and ground state.", "Another structure of this formula, one from Alexandria in space group Cmcm too but with its atoms arranged differently, lies 15 meV per atom below the crystal."]}, "run_times": {"this_property": ["r²SCAN single point with electric field gradients, 2 runs (16 atoms): 19 s (225 k-points) and 62 s (480 k-points) on 16 vCPUs (Intel Xeon).", "r²SCAN single point (16 atoms, 225 k-points): 34 s on 16 vCPUs (Intel Xeon).", "Together these used 31 vCPU-minutes."]}}